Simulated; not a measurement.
{"material": "K₀.₅Ag₀.₅TaO₃/K₀.₅Na₀.₅TaO₃ on K₀.₅Na₀.₅TaO₃(001)", "family": "junctions of perovskite oxides", "design": {"substrate": "K0.5Na0.5TaO3", "face": "001", "first": "K0.5Ag0.5TaO3", "second": "K0.5Na0.5TaO3"}, "junction": "K₀.₅Ag₀.₅TaO₃/K₀.₅Na₀.₅TaO₃ on K₀.₅Na₀.₅TaO₃(001)", "structure": "perovskite", "substrate": "K₀.₅Na₀.₅TaO₃", "face": "(001)", "method": {"program": "dft", "version": "0.2.0 for most permittivities and relaxations of superlattices", "settings": "PAW at 520 eV. Each layer is relaxed in r²SCAN as a strained bulk crystal. Its band edges are those of a dielectric-dependent hybrid, which is PBE0 with its share of exact exchange set once to the inverse of the layer's electronic permittivity in r²SCAN. r²SCAN adds the shifts from a finer k-mesh and from spin–orbit coupling. The potentials at the atoms of an r²SCAN superlattice line up the two layers, whose middles are held while the interfaces relax, and the barriers are the mean of its two interfaces'."}, "check_against_measurements": {"summary": "The barrier for holes was compared with five measured junctions (Schafranek et al., 2011; Treske et al., 2015; Baniecki et al., 2017; Kim et al., 2019; Hoffmann et al., 2026), which are too few for a verdict. Two of the five are photoemission values that their authors think 0.3 and 0.4 eV too small, and two more junctions were left out since laboratories disagree. Its mean error was 0.58 eV in a value, more than the measured values' mean size of 0.34 eV, and 0.43 eV in a change between two junctions, which beats predicting no change (0.73 eV) only through one of the five. Two barriers calculated as 1.1 eV were measured as 0.16 and 0.30 eV, and one calculated as −0.54 eV as 0.15 eV. HSE06, which hadn't been chosen beforehand, did better on the same five, with 0.37 eV in a value and 0.16 eV in a change. The barrier for electrons did worse than predicting no change, with a mean error of 1.2 eV on six junctions, whose values were derived from valence offsets and gaps, or from tunnelling fits that their authors call underestimates (Kim et al., 2017 and 2019; Cho et al., 2021). Alloys and the gaps are unchecked.", "properties": {"barrier for holes": {"bar": "missed, with too few cases, an error in a change of 0.43 eV, against a bar of 0.35 and 0.73 for predicting no change, and an error in a value of 0.58 eV, against a bar of 0.17", "least_change_taken_as_resolved": "0.75 eV"}}, "failed": {"barrier for electrons": "an error in a change of 0.83 eV, against a bar of 0.13 and 0.27 for predicting no change"}}, "warnings": "An alloy is one small ordered cell, the interfaces are undoped, and the atoms don't vibrate. Whether a layer could be grown, or would relax its strain, separate or take another structure, is untested. Each bulk layer keeps a centre of inversion, so a ferroelectric is calculated unpolarised. The superlattice's free planes can polarise. In five junctions with a titanate, barring their moves in the plane changed the r²SCAN line-up by up to 0.05 eV. Relaxed in the DFT code's r²SCAN, eleven alloys' lattice constants lay from 0.1% below to 0.8% above the interpolated ones, so an alloy's strains can be out by that much. Two B cations in equal amounts are in rock-salt order, whose gap may be far from a random alloy's. The layers share an AO plane at one interface and a BO₂ plane at the other, and the barriers are the mean of the two. Those planes leave no charge even where the cations' valences differ, so any electron gas is left out.", "definitions": "The barrier for electrons is the second layer's conduction edge less the first's, and that for holes is the first's valence edge less the second's. Of the four methods, the last is the result, and the only one that the check against measurements speaks of. The substrate only sets the lattice in the plane. Strain is positive under tension, against a lattice that in an alloy is interpolated linearly between calculated ones.", "barriers_from_the_first_layer_into_the_second_eV": {"r²SCAN": {"electrons": 0.0, "holes": 0.189}, "HSE06": {"electrons": 0.0, "holes": 0.141}, "dielectric-dependent hybrid": {"electrons": 0.054, "holes": 0.273}, "that hybrid with spin–orbit coupling": {"electrons": 0.048, "holes": 0.311}}, "calculated_alignment": "between straddling and staggered, as one barrier is under 0.1 eV", "layers": [{"material": "K₀.₅Ag₀.₅TaO₃", "is_an_ordered_model_of_an_alloy": true, "strains_along_the_cell_vectors_in_the_plane_percent": [-0.55, -0.55], "principal_strains_in_the_plane_percent": [-0.55, -0.55], "strain_along_the_growth_percent": 0.65, "mean_bonds_A": {"Ta–O": 1.98}, "mean_B_O_B_angles_degrees": {"in the plane": 172.6, "across the plane": 173.2}, "electronic_permittivity_r2scan": 5.32, "share_of_exact_exchange": 0.188, "orbitals_of_the_edges_r2scan": {"valence": {"O 2p": 0.492, "Ag 4d": 0.508}, "conduction": {"Ta 5d": 1.0}}, "gap_eV": {"r²SCAN": 2.547, "HSE06": 3.552, "dielectric-dependent hybrid": 3.762, "that hybrid with spin–orbit coupling": 3.587}, "structure_before_relaxing_A": {"symbols": ["O", "O", "O", "O", "O", "O", "O", "O", "O", "O", "O", "O", "Ta", "Ta", "Ta", "Ta", "K", "Ag", "K", "Ag"], "cell": [[5.567, 0.0, 0.0], [0.0, 5.567, 0.0], [0.0, 0.0, 7.943422]], "positions": [[1.252575, 1.530925, -0.19858], [4.036075, 1.252575, 0.19858], [1.530925, 4.314425, -0.19858], [4.314425, 4.036075, 0.19858], [0.278358, 0.0, 1.985856], [2.505142, 2.7835, 1.985856], [1.252575, 1.530925, 4.170291], [4.036075, 1.252575, 3.773131], [1.530925, 4.314425, 4.170291], [4.314425, 4.036075, 3.773131], [-0.278358, 0.0, 5.957567], [3.061858, 2.7835, 5.957567], [0.0, 0.0, 0.0], [2.7835, 2.7835, 0.0], [0.0, 0.0, 3.971711], [2.7835, 2.7835, 3.971711], [2.7835, 0.0, 1.985856], [0.0, 2.7835, 1.985856], [2.7835, 0.0, 5.957567], [0.0, 2.7835, 5.957567]]}, "structure_after_relaxing_A": {"symbols": ["O", "O", "O", "O", "O", "O", "O", "O", "O", "O", "O", "O", "Ta", "Ta", "Ta", "Ta", "K", "Ag", "K", "Ag"], "cell": [[5.567, 0.0, 0.0], [0.0, 5.567, 0.0], [0.0, 0.0, 7.968323]], "positions": [[1.32381, 1.459682, 7.84765], [4.103613, 1.320099, 0.001509], [1.463387, 4.246901, 7.966814], [4.24319, 4.107318, 0.120672], [0.065264, 0.09763, 1.992081], [2.683281, 2.719729, 1.992081], [1.32381, 1.459682, 4.104833], [4.103613, 1.320099, 3.982652], [1.463387, 4.246901, 3.98567], [4.24319, 4.107318, 3.863489], [5.501736, -0.09763, 5.976242], [2.883719, 2.847271, 5.976242], [-0.0, 0.0, -0.0], [2.7835, 2.7835, -0.0], [-0.0, 0.0, 3.984161], [2.7835, 2.7835, 3.984161], [2.791262, -0.008533, 1.992081], [0.00559, 2.777223, 1.992081], [2.775738, 0.008533, 5.976242], [-0.00559, 2.789777, 5.976242]]}}, {"material": "K₀.₅Na₀.₅TaO₃", "is_an_ordered_model_of_an_alloy": true, "strains_along_the_cell_vectors_in_the_plane_percent": [0.0, 0.0], "principal_strains_in_the_plane_percent": [0.0, 0.0], "strain_along_the_growth_percent": 1.03, "mean_bonds_A": {"Ta–O": 1.976}, "mean_B_O_B_angles_degrees": {"in the plane": 176.8, "across the plane": 177.8}, "electronic_permittivity_r2scan": 4.76, "share_of_exact_exchange": 0.21, "orbitals_of_the_edges_r2scan": {"valence": {"O 2p": 1.0}, "conduction": {"Ta 5d": 0.999}}, "gap_eV": {"r²SCAN": 2.736, "HSE06": 3.693, "dielectric-dependent hybrid": 4.089, "that hybrid with spin–orbit coupling": 3.946}, "structure_before_relaxing_A": {"symbols": ["O", "O", "O", "O", "O", "O", "O", "O", "O", "O", "O", "O", "Ta", "Ta", "Ta", "Ta", "K", "Na", "K", "Na"], "cell": [[5.567, 0.0, 0.0], [0.0, 5.567, 0.0], [0.0, 0.0, 7.873]], "positions": [[1.252575, 1.530925, -0.196823], [4.036075, 1.252575, 0.196823], [1.530925, 4.314425, -0.196823], [4.314425, 4.036075, 0.196823], [0.278353, 0.0, 1.96825], [2.505147, 2.7835, 1.96825], [1.252575, 1.530925, 4.133323], [4.036075, 1.252575, 3.739677], [1.530925, 4.314425, 4.133323], [4.314425, 4.036075, 3.739677], [-0.278353, 0.0, 5.90475], [3.061853, 2.7835, 5.90475], [0.0, 0.0, 0.0], [2.7835, 2.7835, 0.0], [0.0, 0.0, 3.9365], [2.7835, 2.7835, 3.9365], [2.7835, 0.0, 1.96825], [0.0, 2.7835, 1.96825], [2.7835, 0.0, 5.90475], [0.0, 2.7835, 5.90475]]}, "structure_after_relaxing_A": {"symbols": ["O", "O", "O", "O", "O", "O", "O", "O", "O", "O", "O", "O", "Ta", "Ta", "Ta", "Ta", "K", "Na", "K", "Na"], "cell": [[5.567, 0.0, 0.0], [0.0, 5.567, 0.0], [0.0, 0.0, 7.953786]], "positions": [[1.34385, 1.43965, 7.916644], [4.151273, 1.36775, -0.00194], [1.415727, 4.19925, 7.955727], [4.22315, 4.12735, 0.037143], [0.020175, 0.032599, 1.988447], [2.753797, 2.760869, 1.988447], [1.34385, 1.43965, 4.014036], [4.151273, 1.36775, 3.978834], [1.415727, 4.19925, 3.974953], [4.22315, 4.12735, 3.93975], [5.546825, -0.032599, 5.96534], [2.813203, 2.806131, 5.96534], [-0.0, 0.0, 0.0], [2.7835, 2.7835, 0.0], [-0.0, 0.0, 3.976893], [2.7835, 2.7835, 3.976893], [2.786238, -0.002711, 1.988447], [0.003369, 2.779999, 1.988447], [2.780762, 0.002711, 5.96534], [-0.003369, 2.787001, 5.96534]]}}], "superlattice": {"thicknesses_A": {"K₀.₅Ag₀.₅TaO₃": 21.9, "K₀.₅Na₀.₅TaO₃": 25.8}, "atoms_held": [1, 3, 6, 8, 11, 14, 17, 20, 23, 26, 29, 31, 34, 36, 39, 42, 45, 48, 51, 53, 56, 59, 63, 66, 70, 73, 76, 79, 82, 85, 89, 92, 95, 98, 102, 105, 108, 111, 115, 118], "structure_before_relaxing_A": {"symbols": ["O", "O", "O", "O", "O", "O", "O", "O", "O", "O", "O", "O", "O", "O", "O", "O", "O", "O", "O", "O", "O", "O", "O", "O", "O", "O", "O", "O", "O", "O", "O", "O", "O", "Ta", "Ta", "Ta", "Ta", "Ta", "Ta", "Ta", "Ta", "Ta", "Ta", "Ta", "K", "K", "K", "Ag", "Ag", "Ag", "K", "K", "Ag", "Ag", "Ag", "O", "O", "O", "O", "O", "O", "O", "O", "O", "O", "O", "O", "O", "O", "O", "O", "O", "O", "O", "O", "O", "O", "O", "O", "O", "O", "O", "O", "O", "O", "O", "O", "O", "O", "O", "O", "O", "O", "O", "Ta", "Ta", "Ta", "Ta", "Ta", "Ta", "Ta", "Ta", "Ta", "Ta", "Ta", "Ta", "Ta", "K", "K", "K", "Na", "Na", "Na", "K", "K", "K", "K", "Na", "Na", "Na"], "cell": [[5.567, 0.0, 0.0], [0.0, 5.567, 0.0], [0.0, 0.0, 47.762693]], "positions": [[1.32381, 1.459682, 47.64202], [1.32381, 1.459682, 7.84765], [1.32381, 1.459682, 15.815973], [4.103613, 1.320099, 7.969832], [4.103613, 1.320099, 15.938155], [1.463387, 4.246901, 47.761184], [1.463387, 4.246901, 7.966814], [1.463387, 4.246901, 15.935137], [4.24319, 4.107318, 8.088995], [4.24319, 4.107318, 16.057318], [0.065264, 0.09763, 1.992081], [0.065264, 0.09763, 9.960404], [0.065264, 0.09763, 17.928727], [2.683281, 2.719729, 1.992081], [2.683281, 2.719729, 9.960404], [2.683281, 2.719729, 17.928727], [1.32381, 1.459682, 4.104833], [1.32381, 1.459682, 12.073156], [1.32381, 1.459682, 20.041479], [4.103613, 1.320099, 3.982652], [4.103613, 1.320099, 11.950975], [4.103613, 1.320099, 19.919298], [1.463387, 4.246901, 3.98567], [1.463387, 4.246901, 11.953993], [1.463387, 4.246901, 19.922316], [4.24319, 4.107318, 3.863489], [4.24319, 4.107318, 11.831812], [4.24319, 4.107318, 19.800135], [5.501736, 5.46937, 5.976242], [5.501736, 5.46937, 13.944565], [2.883719, 2.847271, 5.976242], [2.883719, 2.847271, 13.944565], [2.883719, 2.847271, 21.912888], [-0.0, -0.0, 0.0], [-0.0, -0.0, 7.968323], [-0.0, -0.0, 15.936646], [2.7835, 2.7835, 7.968323], [2.7835, 2.7835, 15.936646], [-0.0, -0.0, 3.984161], [-0.0, -0.0, 11.952484], [-0.0, -0.0, 19.920807], [2.7835, 2.7835, 3.984161], [2.7835, 2.7835, 11.952484], [2.7835, 2.7835, 19.920807], [2.791262, 5.558467, 1.992081], [2.791262, 5.558467, 9.960404], [2.791262, 5.558467, 17.928727], [0.00559, 2.777223, 1.992081], [0.00559, 2.777223, 9.960404], [0.00559, 2.777223, 17.928727], [2.775738, 0.008533, 5.976242], [2.775738, 0.008533, 13.944565], [5.56141, 2.789777, 5.976242], [5.56141, 2.789777, 13.944565], [5.56141, 2.789777, 21.912888], [1.34385, 1.43965, 23.864192], [1.34385, 1.43965, 31.817978], [1.34385, 1.43965, 39.771764], [4.151273, 1.36775, 23.899394], [4.151273, 1.36775, 31.85318], [4.151273, 1.36775, 39.806966], [4.151273, 1.36775, 47.760752], [1.415727, 4.19925, 23.903275], [1.415727, 4.19925, 31.857061], [1.415727, 4.19925, 39.810847], [4.22315, 4.12735, 23.938477], [4.22315, 4.12735, 31.892263], [4.22315, 4.12735, 39.846049], [4.22315, 4.12735, 0.037143], [0.020175, 0.032599, 25.889781], [0.020175, 0.032599, 33.843567], [0.020175, 0.032599, 41.797353], [2.753797, 2.760869, 25.889781], [2.753797, 2.760869, 33.843567], [2.753797, 2.760869, 41.797353], [1.34385, 1.43965, 27.91537], [1.34385, 1.43965, 35.869156], [1.34385, 1.43965, 43.822942], [4.151273, 1.36775, 27.880168], [4.151273, 1.36775, 35.833954], [4.151273, 1.36775, 43.78774], [1.415727, 4.19925, 27.876287], [1.415727, 4.19925, 35.830073], [1.415727, 4.19925, 43.783859], [4.22315, 4.12735, 27.841084], [4.22315, 4.12735, 35.79487], [4.22315, 4.12735, 43.748656], [5.546825, 5.534401, 21.912888], [5.546825, 5.534401, 29.866674], [5.546825, 5.534401, 37.82046], [5.546825, 5.534401, 45.774246], [2.813203, 2.806131, 29.866674], [2.813203, 2.806131, 37.82046], [2.813203, 2.806131, 45.774246], [0.0, 0.0, 23.901334], [0.0, 0.0, 31.85512], [0.0, 0.0, 39.808906], [2.7835, 2.7835, 23.901334], [2.7835, 2.7835, 31.85512], [2.7835, 2.7835, 39.808906], [2.7835, 2.7835, -0.0], [0.0, 0.0, 27.878227], [0.0, 0.0, 35.832013], [0.0, 0.0, 43.785799], [2.7835, 2.7835, 27.878227], [2.7835, 2.7835, 35.832013], [2.7835, 2.7835, 43.785799], [2.786238, 5.564289, 25.889781], [2.786238, 5.564289, 33.843567], [2.786238, 5.564289, 41.797353], [0.003369, 2.779999, 25.889781], [0.003369, 2.779999, 33.843567], [0.003369, 2.779999, 41.797353], [2.780762, 0.002711, 21.912888], [2.780762, 0.002711, 29.866674], [2.780762, 0.002711, 37.82046], [2.780762, 0.002711, 45.774246], [5.563631, 2.787001, 29.866674], [5.563631, 2.787001, 37.82046], [5.563631, 2.787001, 45.774246]]}, "structure_after_relaxing_A": {"symbols": ["O", "O", "O", "O", "O", "O", "O", "O", "O", "O", "O", "O", "O", "O", "O", "O", "O", "O", "O", "O", "O", "O", "O", "O", "O", "O", "O", "O", "O", "O", "O", "O", "O", "Ta", "Ta", "Ta", "Ta", "Ta", "Ta", "Ta", "Ta", "Ta", "Ta", "Ta", "K", "K", "K", "Ag", "Ag", "Ag", "K", "K", "Ag", "Ag", "Ag", "O", "O", "O", "O", "O", "O", "O", "O", "O", "O", "O", "O", "O", "O", "O", "O", "O", "O", "O", "O", "O", "O", "O", "O", "O", "O", "O", "O", "O", "O", "O", "O", "O", "O", "O", "O", "O", "O", "O", "Ta", "Ta", "Ta", "Ta", "Ta", "Ta", "Ta", "Ta", "Ta", "Ta", "Ta", "Ta", "Ta", "K", "K", "K", "Na", "Na", "Na", "K", "K", "K", "K", "Na", "Na", "Na"], "cell": [[5.567, 0.0, 0.0], [0.0, 5.567, 0.0], [0.0, 0.0, 47.762693]], "positions": [[1.331472, 1.45438, 47.660697], [1.32381, 1.459682, 7.84765], [1.325422, 1.458592, 15.823157], [4.103613, 1.320099, 7.969832], [4.105945, 1.322032, 15.937435], [1.444906, 4.22891, 47.742932], [1.463387, 4.246901, 7.966814], [1.461901, 4.244955, 15.935596], [4.24319, 4.107318, 8.088995], [4.242189, 4.108792, 16.050854], [0.051946, 0.078772, 1.990404], [0.065264, 0.09763, 9.960404], [0.057538, 0.087932, 17.927926], [2.706278, 2.732788, 1.990366], [2.683281, 2.719729, 9.960404], [2.695591, 2.72735, 17.928048], [1.326701, 1.457626, 4.087325], [1.32381, 1.459682, 12.073156], [1.329048, 1.455254, 20.018923], [4.106642, 1.321133, 3.981455], [4.103613, 1.320099, 11.950975], [4.109937, 1.32864, 19.921865], [1.462891, 4.24435, 3.982026], [1.463387, 4.246901, 11.953993], [1.456437, 4.242236, 19.922385], [4.243015, 4.108305, 3.877426], [4.24319, 4.107318, 11.831812], [4.235992, 4.115333, 19.823223], [5.506217, 5.474109, 5.975909], [5.501736, 5.46937, 13.944565], [2.878158, 2.84373, 5.975961], [2.883719, 2.847271, 13.944565], [2.85567, 2.831746, 21.913045], [0.003388, -0.000289, -0.003687], [0.0, 0.0, 7.968323], [-0.000251, -0.000756, 15.936046], [2.7835, 2.7835, 7.968323], [2.784666, 2.784074, 15.935982], [0.00057, -0.001501, 3.983254], [0.0, 0.0, 11.952484], [-0.000139, 0.000558, 19.919917], [2.786002, 2.783696, 3.98333], [2.7835, 2.7835, 11.952484], [2.781373, 2.782721, 19.92], [2.793093, 5.558178, 1.982538], [2.791262, 5.558467, 9.960404], [2.790813, 5.559671, 17.929567], [0.0067, 2.776247, 1.9876], [0.00559, 2.777223, 9.960404], [0.005527, 2.776788, 17.928308], [2.775868, 0.008239, 5.97456], [2.775738, 0.008533, 13.944565], [5.56207, 2.78887, 5.976035], [5.56141, 2.789777, 13.944565], [5.560478, 2.786579, 21.914191], [1.326952, 1.457002, 23.846792], [1.34385, 1.43965, 31.817978], [1.337357, 1.446809, 39.764135], [4.122614, 1.339993, 23.923187], [4.151273, 1.36775, 31.85318], [4.145145, 1.362563, 39.807497], [4.126141, 1.343289, 47.74211], [1.444707, 4.229123, 23.923758], [1.415727, 4.19925, 31.857061], [1.421766, 4.20619, 39.810516], [4.236918, 4.114109, 23.998863], [4.22315, 4.12735, 31.892263], [4.229147, 4.122031, 39.853199], [4.23838, 4.114622, 0.061649], [0.035487, 0.053666, 25.893191], [0.020175, 0.032599, 33.843567], [0.029407, 0.043139, 41.796487], [2.731314, 2.747465, 25.892993], [2.753797, 2.760869, 33.843567], [2.743521, 2.753849, 41.796523], [1.362711, 1.420448, 27.934233], [1.34385, 1.43965, 35.869156], [1.373552, 1.411344, 43.842943], [4.170061, 1.389109, 27.882135], [4.151273, 1.36775, 35.833954], [4.182583, 1.397564, 43.785156], [1.393888, 4.179876, 27.880079], [1.415727, 4.19925, 35.830073], [1.387791, 4.169783, 43.78325], [4.202419, 4.147679, 27.828427], [4.22315, 4.12735, 35.79487], [4.194902, 4.157027, 43.725063], [5.518824, 5.495286, 21.913041], [5.541814, 5.53033, 29.86798], [5.546825, 5.534401, 37.82046], [5.52886, 5.512363, 45.772233], [2.817794, 2.810341, 29.867984], [2.813203, 2.806131, 37.82046], [2.840408, 2.824174, 45.772193], [-0.004115, -0.002404, 23.906235], [0.0, 0.0, 31.85512], [0.000536, 0.001244, 39.808862], [2.784051, 2.786129, 23.906351], [2.7835, 2.7835, 31.85512], [2.782772, 2.783706, 39.808895], [2.781314, 2.778879, -0.003852], [-0.000434, 0.001899, 27.880066], [0.0, 0.0, 35.832013], [0.000477, -0.001389, 43.784803], [2.781086, 2.783606, 27.880212], [2.7835, 2.7835, 35.832013], [2.785777, 2.78424, 43.784904], [2.784621, 5.565419, 25.902342], [2.786238, 5.564289, 33.843567], [2.786329, 5.565187, 41.796636], [0.005966, 2.775197, 25.893852], [0.003369, 2.779999, 33.843567], [0.006254, 2.776806, 41.794771], [2.775351, 0.007619, 21.920034], [2.78097, 0.002338, 29.867877], [2.780762, 0.002711, 37.82046], [2.782656, 0.001541, 45.763846], [5.560723, 2.789805, 29.869871], [5.563631, 2.787001, 37.82046], [5.559542, 2.783577, 45.768601]]}}, "run_times": ["r²SCAN relaxation of a strained layer in the DFT code, 4 runs (20 atoms): 34 to 65 s each on 16 vCPUs (AMD EPYC, Intel Xeon).", "r²SCAN bands and permittivity of a strained layer in the DFT code, 2 runs (20 atoms): 63 to 123 s each on 16 vCPUs (AMD EPYC, Intel Xeon).", "r²SCAN, HSE06, dielectric-dependent hybrid and spin–orbit levels of a strained layer in the DFT code, 2 runs (20 atoms): 109 to 129 s each on 16 vCPUs (AMD EPYC, Intel Xeon).", "r²SCAN relaxation of the superlattice (120 atoms): 296 s on 16 vCPUs (Intel Xeon)."]}